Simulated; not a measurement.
{"formula": "KLi2Np3S8", "space_group": "R3m", "property": "band gap", "method": {"name": "HSE06, without phonons or spin–orbit coupling", "program": "dft", "known_error": "We have no test on such magnets, and in our tests on four magnetic dioxides of actinides HSE06 missed the measured gap by 0.3 eV on average."}, "notes": ["The least direct gap is taken within one spin.", "HSE06's band edges were sought on its k-mesh, at points where the ground state's bands lie at or near their edges, and where its own levels pointed to a narrower gap. So a place that symmetry doesn't fix is usually taken from those bands, and is only rough.", "Spin–orbit coupling, which is left out, splits a partly filled f shell, and may change this gap markedly.", "Coordinates of k are in the reciprocal axes of the conventional cell.", "The remaining notes are on the crystal's structure and ground state.", "A partly filled 5f shell has several states in r²SCAN, and a calculation can end in one that is up to 0.1 eV per atom above the lowest, with another gap and another ranking of the magnetic orders.", "The ground state's moments on neptunium are the spins alone, without the orbital moments that spin–orbit coupling brings. The real moments on neptunium, and their order, may be quite different, or they may vanish.", "r²SCAN puts the filled 5f levels of neptunium too high and the empty ones too low, so the real gap may be much wider than r²SCAN's.", "r²SCAN+rVV10 can choose the wrong magnetic order, or give one to a crystal that really has none."], "caution": "The crystal's structure or ground state is in some doubt; see the notes after the results.", "structure": {"cell": {"a": 8.245, "c": 17.692}, "sites": [["K", "3a", 0, 0, 0], ["Li", "3a", 0, 0, 0.186], ["Li", "3a", 0, 0, 0.5603], ["Np", "9b", 0.1691, 0.8309, 0.3985], ["S", "3a", 0, 0, 0.322], ["S", "3a", 0, 0, 0.8117], ["S", "9b", 0.1362, 0.8638, 0.6489], ["S", "9b", 0.1723, 0.8277, 0.1366]], "relaxed_in": "r²SCAN+rVV10", "starting_structure": "a calculated one from the Alexandria database"}, "values": {"band_gap_eV": 1.33, "gap_type": "indirect", "valence_top_at": "zone-boundary point k = (0, 0.5, 1)", "conduction_bottom_at": "near k = (0.33, 0.33, 0)", "least_direct_gap_eV": 1.37, "least_direct_gap_at": "zone-boundary point k = (0.5, 0, 0.5)", "band_gap_with_spin_orbit_eV": null}, "ground_state": {"method": "r²SCAN+rVV10", "program": "dft", "energy_above_hull_meV_per_atom": 125, "band_gap_eV": 0.58, "band_gap_with_spin_orbit_eV": 0.46, "magnetic_order": "ferromagnetic", "kind_of_order_is_decided_in_this_method": false}, "notes_on_the_results": {"notes": ["At their nearest, the two edges' k-points lie 0.25 Å⁻¹ apart.", "Both edges belong to the majority spin.", "HSE06 with spin–orbit coupling isn't set up here for magnets. The change that the coupling makes in r²SCAN+rVV10 would leave a gap of 1.21 eV, but what it does to this partly filled shell there needn't hold in HSE06.", "The remaining notes are on the crystal's structure and ground state.", "The crystal's relaxation moved far from the starting structure.", "The magnetic order is undecided, since an order that lay near or below parallel spins in rougher runs has no final run on this structure.", "A distortion to a lower symmetry strains the crystal by up to 0.5% and shifts atoms by up to 0.08 Å, which is averaged out in the structure that is given."]}, "run_times": {"this_property": ["HSE06 single point with band energies, with its SCF unconverged, 2 runs (14 atoms, 3×3×3 k-mesh, bands at 10 k-points, spin-polarised): 1.8 to 2.9 min each on 16 vCPUs (Intel Xeon).", "PBEsol+U single point, 4 runs (14 atoms, 8 k-points, spin-polarised): 11 to 85 s each on 4 vCPUs (AMD EPYC), summing to 2.3 min.", "PBEsol+U search for the lowest filling of the orbitals (14 atoms, 8 k-points, spin-polarised, light settings): 83 s on 4 vCPUs (AMD EPYC).", "HSE06 single point with band energies (14 atoms, 3×3×3 k-mesh, bands at 10 k-points, spin-polarised): 33 min on 16 vCPUs (Intel Xeon).", "Together these used 10 vCPU-hours."]}}